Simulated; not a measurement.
{"formula": "YbBiO4", "space_group": "P2/c", "property": "altermagnetism and spin splitting", "method": {"name": "r²SCAN", "program": "dft", "known_error": "Its classing of a given order agreed with a second analysis for all 137 antiferromagnets in our tests, so it is as sure as the calculated order and structure."}, "notes": ["The values leave out spin–orbit coupling.", "The remaining notes are on the crystal's structure and ground state.", "r²SCAN binds trivalent Yb too weakly, by about 0.6 eV for each Yb atom beyond its usual error, and divalent YbCl₂ by 0.4, in our tests against measurement. It also puts Yb's filled 4f levels too high, which narrows the gap of a compound of divalent Yb or closes it.", "The ground state's two gaps alone don't show whether spin–orbit coupling has inverted the bands.", "Beside the open 4f shell of trivalent Ce, Eu or Yb, the gap in r²SCAN usually opens at the 4f levels, and was 4 to 8 times too narrow in our tests on five oxides.", "With spin–orbit coupling a gap in r²SCAN is usually too narrow, unless the bands are inverted, so it needn't be nearer the real one than the gap without.", "r²SCAN can choose the wrong magnetic order, or give one to a crystal that really has none."], "structure": {"cell": {"a": 5.208, "b": 5.421, "c": 5.402, "beta": 93.16}, "sites": [["Yb", "2e", 0, 0.2397, 0.25], ["Bi", "2f", 0.5, 0.7262, 0.25], ["O", "4g", 0.2433, 0.0505, 0.5603], ["O", "4g", 0.249, 0.4551, 0.973]], "relaxed_in": "r²SCAN", "starting_structure": "a guess, made by putting other elements into another crystal's structure, and relaxing or resizing it with learned potentials"}, "values": {"is_altermagnet": false, "largest_spin_moment_within_a_sphere_μB": 0.93}, "ground_state": {"method": "r²SCAN", "program": "dft", "energy_above_hull_meV_per_atom": 0, "magnetic_order": "antiferromagnetic"}, "notes_on_the_results": {"notes": ["In the calculated order, spins are opposed in all of the Yb–Yb pairs at 3.75 Å and in all at 3.91 Å. The real crystal's pattern can be another.", "It isn't an altermagnet, since an inversion takes one spin's atoms to the other's, which makes the two spins' bands the same at every k-point. None of the orders that were searched is one."]}}